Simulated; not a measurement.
{"formula": "BaTi3(BO3)4", "space_group": "C2", "property": "Bader charges", "method": {"name": "r²SCAN+U (U = 1.4 eV on Ti), with Bader's analysis of the density", "program": "our DFT code", "known_error": "In our tests on over 100 crystals, our DFT code's and VASP's mean charges of an element differed by 0.01 e in the median, and by about 0.3 e at most, in perchlorates, where our DFT code's match a calculation with all the electrons."}, "notes": ["Sites are numbered by element in the order of the structure's list, and are given only where an element's atoms differ by 0.05 e or more.", "A Bader charge is not an oxidation state: in a salt it's usually smaller, and in an alloy it also counts how the atoms share the space.", "Our own script averages the atoms' charges, and gives any maximum of the density on a bond between two like atoms of a non-metal or metalloid to those atoms.", "The remaining notes are on the crystal's structure and ground state.", "r²SCAN+U can choose the wrong magnetic order, or give one to a crystal that really has none.", "A U can give moments to a compound with one d electron that really has none, as it does the metal SrVO₃, and VO₂, whose ions really pair.", "With a U, an order of the d orbitals can distort a crystal far more than it really does."], "caution": "The crystal's structure or ground state is in some doubt; see the notes after the results.", "structure": {"cell": {"a": 7.783, "b": 9.63, "c": 6.251, "beta": 112.01}, "sites": [["Ba", "2a", 0, 0, 0], ["Ti", "2a", 0, 0.4415, 0], ["Ti", "4c", 0.2253, 0.7708, 0.5589], ["B", "2b", 0, 0.0514, 0.5], ["B", "2b", 0, 0.4935, 0.5], ["B", "4c", 0.2194, 0.7168, 0.0628], ["O", "2b", 0, 0.6349, 0.5], ["O", "2b", 0, 0.9065, 0.5], ["O", "4c", 0.0603, 0.4209, 0.346], ["O", "4c", 0.104, 0.1196, 0.4014], ["O", "4c", 0.1806, 0.5758, 0.0287], ["O", "4c", 0.1835, 0.7886, 0.224], ["O", "4c", 0.1988, 0.2825, 0.0749]], "relaxed_in": "r²SCAN+U (U = 1.4 eV on Ti)", "starting_structure": "a calculated one from the Alexandria database"}, "values": {"mean_charges_e": {"Ba": 1.63, "Ti": 2.24, "B": 2.42, "O": -1.5}, "charges_of_unlike_sites_e": {"Ti1": 2.44, "Ti2": 2.14, "O1": -1.53, "O2": -1.53, "O3": -1.48, "O4": -1.51, "O5": -1.43, "O6": -1.54, "O7": -1.52}, "mean_basin_volumes_Å3": {"Ba": 21.3, "Ti": 7.9, "B": 1.5, "O": 13.8}}, "ground_state": {"method": "r²SCAN+U", "program": "our DFT code", "energy_above_hull_meV_per_atom": 38, "magnetic_order": "antiferromagnetic", "kind_of_order_is_decided_in_this_method": false}, "notes_on_the_results": {"notes": ["The remaining notes are on the crystal's structure and ground state.", "The crystal's relaxation began in space group R32 with 20 atoms in the primitive cell, and didn't keep that symmetry.", "Against the structure on which the magnetic orders were first compared, the lowest one's relaxation strains the crystal by up to 1.3% and shifts atoms by up to 0.09 Å."]}, "run_times": {"this_property": ["Our DFT code, r²SCAN+U single point with Bader charges (40 atoms, 256 k-points, spin-polarised): 4.7 min on 16 vCPUs (AMD EPYC)."]}}